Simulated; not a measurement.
{"formula": "Sn3N4", "space_group": "Fd-3m", "property": "the gap in a hybrid whose share of exact exchange follows the crystal's screening", "method": {"name": "a dielectric-dependent hybrid, starting from the crystal as relaxed in r²SCAN", "program": "dft", "run_in": "DD-r²SCANH with spin–orbit coupling", "in_general": "DD-r²SCANH is r²SCAN with a share 1/ε∞ of exact exchange at every range. Elements beyond Ni bring spin–orbit coupling, except beside some lanthanides. Zero-point motion, narrowing wide gaps by up to 1 eV, is omitted. Allowing for both, over 39 solids (Riemelmoser et al., 2026, Nat. Commun. 17, 8323) its mean error was 0.1 eV for gaps under 4.5 eV and 0.4 above. HSE06 rivals it only below 2 eV. The DFT code gives the permittivity and the levels, and our own scripts find the band edges among them.", "caveats": ["This hybrid has no fitted number, but its authors chose r²SCAN as its base by agreement with measured band gaps, and this crystal may have been among those compared."]}, "notes": ["The DFT code calculated the crystal as relaxed in r²SCAN, with no atom moved, in the dielectric-dependent hybrid DD-r²SCANH, which here is r²SCAN with 13.8% exact exchange at every range.", "That share is the inverse of the electronic permittivity, which by perturbation theory in r²SCAN is 7.25."], "values": {"band_gap_by_DD-r²SCANH_in_eV": 1.82, "excess_of_the_least_direct_gap_over_the_band_gap_by_DD-r²SCANH_in_eV": 0, "electronic_permittivity_by_r²SCAN": 7.25}, "structure": {"origin_choice": 2, "cell": {"a": 9.037}, "sites": [["Sn", "8a", 0.125, 0.125, 0.125], ["Sn", "16d", 0.5, 0.5, 0.5], ["N", "32e", 0.259, 0.259, 0.259]], "relaxed_in": "r²SCAN", "starting_structure": "a calculated one from the Materials Project"}, "notes_on_the_results": {"notes": ["Band gap in DD-r²SCANH, with spin–orbit coupling: 1.82 eV, direct, at Γ. Without the coupling the band gap is the same."]}, "run_times": {"this_calculation": ["r²SCAN DFPT permittivity and Born charges with their ground state (14 atoms, 5×5×5 k-mesh, 7×7×7 k-mesh for the density and further k-points of its own for the field's response): 28 s on 4 vCPUs (AMD EPYC 9R05).", "r²SCAN-based global hybrid single point (14 atoms, 5×5×5 k-mesh): 19 s on 16 vCPUs (Intel Xeon).", "r²SCAN-based global hybrid single point with band energies (14 atoms, 5×5×5 k-mesh, bands at 4 k-points): 45 s on 16 vCPUs (AMD EPYC).", "r²SCAN+SOC single point with band energies (14 atoms, 4×4×4 k-mesh, with a search for the band edges over many further k-points): 3 s on one H100 GPU.", "r²SCAN-based global hybrid+SOC single point (14 atoms, 5×5×5 k-mesh): 3.6 min on 16 vCPUs (Intel Xeon).", "r²SCAN-based global hybrid+SOC single point with band energies (14 atoms, 5×5×5 k-mesh, bands at 1 k-point): 3.6 min on 32 vCPUs (Intel Xeon).", "Together these used 3.2 vCPU-hours and 3 s of an H100."]}}